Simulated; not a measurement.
{"material": "amorphous Ta₆₉Zr₃₁ oxide", "family": "optical oxide films and glasses", "design": {"base": "Ta", "second": "Zr", "second_percent": 31, "third": null, "third_percent": 0, "fourth": null, "fourth_percent": 0}, "nominal_atomic_percent": {"O": 70.1, "Ta": 20.63, "Zr": 9.27}, "method": "One cell of this glass, which learned potentials quenched from the melt and DFT then relaxed. One cell's values scatter about the glass's. Springs kept the hot anions from pairing. So fast a quench leaves more disorder than a real glass has, and the composition may really crystallise or unmix. VASP then calculated the cells in r²SCAN+rVV10 at one k-point, without spin. A cell counts as relaxed if no force is over 0.15 eV/Å. A learned potential proposes how the ions follow a strain or a field, and directions in which it slides are pinned. That can leave one cell's modulus a fifth too high. The moduli are Voigt's averages, an upper bound. Neighbours are counted within 1.32 times the cation's usual distance to its three nearest anions, and their means are over the cations. The mean bond length averages each kind of bond's median. The formation energy is from the elements' crystals and molecules, whose runs had their own cutoff and k-meshes, with no correction. The electrons' responses are plain r²SCAN's. The spectrum is of independent electrons on a finer mesh, with the empty bands raised by HSE06's shift. Tauc's line is fitted where α is 30,000 to 200,000 per cm, and no gap is given where it ends well below the cells' lowest transitions. The index is at 633 nm, from ε∞ in a finite field, with that spectrum's dispersion.", "check_against_measurements": {"summary": "Against measurements on dense films and bulk glasses of oxides and oxynitrides, this method's mean error, and its root-mean-square error in a change, were: density 1% low and 5% (45 cases); Young's modulus 18% low and 21% (29 cases); index 1% high and 3% (34 cases); dielectric constant κ 3% low and 37% (76 cases); Tauc gap 13% low and 23% (31 cases, and 1 with no value). Over amorphous materials of all sorts, they were 1% high and 2% for 50 bond lengths, and 1% high and 13% for 53 coordination numbers. No formation energy or thermal conductivity was compared.", "properties": {"density": {"bar": "met", "least_change_taken_as_resolved": "12%"}, "Young's modulus": {"bar": "missed, with an error in a change of 21% (23% among films), against a bar of 11% and 64% for predicting no change", "least_change_taken_as_resolved": "26%"}, "refractive index": {"bar": "missed, with an error in a change of 4.1% among films, against a bar of 3.5% and 19% for predicting no change", "least_change_taken_as_resolved": "7%"}, "dielectric constant κ": {"bar": "missed, with an error in a change of 37% (45% among films), against a bar of 15% and 90% for predicting no change", "least_change_taken_as_resolved": "57%"}, "Tauc gap": {"bar": "missed, with an error in a change of 23%, against a bar of 9% and 39% for predicting no change", "least_change_taken_as_resolved": "26%"}, "mean bond length": {"bar": "missed, with an error in a change of 2.7% among films, against a bar of 2% and 22% for predicting no change", "least_change_taken_as_resolved": "4%"}, "mean coordination number": {"bar": "missed, with an error in a change of 13% (15% among films), against a bar of 10% and 69% for predicting no change", "least_change_taken_as_resolved": "17%"}}}, "known_limit": "In the comparison with measurements, five of nine films with much La or Zr had a calculated κ of 1.6 to 1.8 times the measured one, though two of LaLuO₃ had a third too little. So a rise in κ that comes from adding either may not be real.", "atoms_in_the_cell": {"O": 68, "Ta": 20, "Zr": 9}, "density_g_per_cm3": 7.375, "youngs_modulus_gpa": 125.592, "mean_coordination": 6.207, "mean_bond_length_angstrom": 2.036, "formation_energy_ev_per_atom": -3.218, "static_dielectric_constant": 19.312, "refractive_index": 2.167, "tauc_gap_ev": 4.755, "bulk_modulus_gpa": 116.195, "shear_modulus_gpa": 47.578, "electronic_dielectric_constant": 4.51, "hse06_gap_between_levels_at_gamma_ev": 4.8, "failures": [], "structure_from_the_learned_potential": {"cubic_cell_side_angstrom": 10.782, "positions_angstrom": {"O": [[7.176, 3.572, 10.345], [6.156, 5.267, 8.183], [6.524, 0.346, 1.559], [9.901, 1.06, 8.745], [5.562, 6.089, 0.026], [0.929, 3.371, 7.771], [0.479, 7.537, 3.072], [4.404, 3.673, 3.6], [2.465, 4.21, 5.65], [10.614, 9.917, 4.644], [8.894, 5.897, 7.858], [9.171, 3.395, 7.701], [8.977, 5.997, 3.179], [8.308, 5.623, 0.758], [6.833, 0.784, 8.919], [3.702, 2.729, 7.127], [6.869, 3.128, 2.147], [2.191, 3.891, 0.906], [7.183, 9.289, 4.774], [5.549, 7.374, 4.395], [1.515, 8.227, 5.578], [9.736, 8.152, 6.486], [5.685, 4.675, 5.432], [3.774, 6.205, 2.418], [0.269, 4.626, 2.265], [8.715, 1.231, 0.237], [4.513, 1.81, 9.318], [8.059, 3.883, 4.876], [6.421, 5.42, 2.97], [5.033, 8.269, 7.696], [6.703, 8.194, 2.153], [2.687, 1.346, 4.47], [3.939, 9.649, 1.929], [5.328, 10.668, 7.26], [2.303, 8.397, 7.934], [9.146, 8.295, 4.02], [1.301, 5.862, 8.23], [5.372, 2.064, 5.421], [8.995, 10.644, 2.757], [7.34, 1.582, 3.952], [6.976, 7.657, 8.968], [6.807, 2.874, 7.538], [9.071, 0.758, 6.147], [3.503, 7.029, 9.882], [1.09, 0.659, 6.584], [7.929, 9.448, 7.393], [3.804, 1.235, 1.215], [7.694, 6.485, 5.517], [9.646, 8.298, 1.289], [10.66, 9.125, 9.119], [9.554, 2.68, 2.358], [1.725, 1.664, 10.635], [10.268, 3.609, 10.387], [10.651, 2.81, 5.183], [10.77, 5.578, 5.265], [10.227, 6.707, 9.861], [1.221, 1.599, 2.245], [2.207, 9.515, 10.696], [1.448, 6.544, 0.581], [0.113, 10.473, 0.924], [4.689, 3.89, 0.763], [8.235, 9.544, 9.884], [3.601, 9.569, 5.6], [5.456, 9.392, 10.238], [3.2, 4.167, 9.367], [3.252, 6.579, 5.146], [3.846, 6.051, 7.502], [1.585, 9.934, 2.888]], "Ta": [[3.526, 2.602, 10.722], [6.689, 4.778, 0.934], [5.656, 9.517, 1.332], [10.774, 7.38, 4.939], [2.276, 0.047, 1.258], [2.573, 4.532, 7.619], [10.451, 9.397, 2.616], [6.413, 3.273, 4.076], [10.515, 1.907, 6.78], [7.425, 7.238, 3.814], [8.741, 9.714, 5.602], [0.533, 2.946, 1.194], [3.385, 7.964, 6.52], [9.791, 10.538, 10.115], [8.063, 1.386, 2.204], [4.576, 5.847, 4.076], [5.345, 1.722, 7.602], [5.249, 6.681, 8.908], [3.576, 2.789, 5.107], [6.398, 9.663, 8.551]], "Zr": [[9.896, 4.237, 3.918], [10.411, 4.787, 8.747], [1.537, 7.844, 9.714], [3.33, 5.637, 0.61], [10.197, 6.378, 1.316], [9.017, 7.835, 8.515], [8.15, 2.309, 9.222], [1.846, 10.358, 5.013], [7.483, 4.839, 6.732]]}}, "structure_relaxed_by_dft": {"cubic_cell_side_angstrom": 10.757, "positions_angstrom": {"O": [[7.161, 3.568, 10.331], [6.136, 5.227, 8.178], [6.494, 0.332, 1.553], [9.891, 1.064, 8.727], [5.554, 6.076, 0.018], [0.935, 3.366, 7.766], [0.492, 7.521, 3.062], [4.402, 3.657, 3.588], [2.459, 4.209, 5.628], [10.576, 9.945, 4.635], [8.876, 5.891, 7.833], [9.163, 3.394, 7.682], [8.987, 6.004, 3.219], [8.296, 5.606, 0.795], [6.819, 0.774, 8.889], [3.699, 2.737, 7.11], [6.847, 3.11, 2.15], [2.184, 3.88, 0.9], [7.153, 9.256, 4.729], [5.515, 7.347, 4.435], [1.488, 8.217, 5.562], [9.712, 8.149, 6.454], [5.663, 4.658, 5.429], [3.79, 6.193, 2.4], [0.278, 4.616, 2.267], [8.694, 1.221, 0.237], [4.518, 1.818, 9.308], [8.039, 3.871, 4.87], [6.413, 5.414, 2.974], [5.038, 8.238, 7.645], [6.673, 8.145, 2.147], [2.666, 1.341, 4.435], [3.913, 9.601, 1.929], [5.279, 10.639, 7.248], [2.321, 8.392, 7.89], [9.134, 8.295, 4.007], [1.307, 5.858, 8.22], [5.363, 2.049, 5.414], [8.974, 10.628, 2.745], [7.333, 1.556, 3.953], [6.962, 7.627, 8.937], [6.82, 2.852, 7.51], [9.048, 0.769, 6.157], [3.499, 7.02, 9.843], [1.118, 0.667, 6.606], [7.888, 9.414, 7.345], [3.811, 1.227, 1.229], [7.669, 6.475, 5.523], [9.631, 8.299, 1.265], [10.634, 9.105, 9.077], [9.527, 2.678, 2.35], [1.724, 1.659, 10.602], [10.225, 3.579, 10.354], [10.636, 2.79, 5.177], [10.751, 5.538, 5.297], [10.189, 6.685, 9.839], [1.224, 1.598, 2.241], [2.198, 9.502, 10.656], [1.446, 6.536, 0.566], [0.122, 10.463, 0.93], [4.684, 3.881, 0.79], [8.212, 9.516, 9.845], [3.609, 9.554, 5.542], [5.43, 9.344, 10.208], [3.225, 4.182, 9.356], [3.19, 6.557, 5.097], [3.832, 6.046, 7.459], [1.583, 9.911, 2.896]], "Ta": [[3.519, 2.597, 10.706], [6.659, 4.779, 0.958], [5.629, 9.472, 1.328], [10.731, 7.333, 4.92], [2.277, 0.044, 1.259], [2.577, 4.519, 7.604], [10.433, 9.383, 2.618], [6.401, 3.242, 4.081], [10.5, 1.907, 6.793], [7.395, 7.242, 3.828], [8.715, 9.711, 5.569], [0.514, 2.936, 1.189], [3.392, 7.946, 6.46], [9.776, 10.505, 10.091], [8.024, 1.381, 2.181], [4.55, 5.814, 4.075], [5.336, 1.716, 7.586], [5.232, 6.664, 8.872], [3.556, 2.776, 5.093], [6.373, 9.636, 8.525]], "Zr": [[9.884, 4.22, 3.92], [10.385, 4.797, 8.736], [1.543, 7.834, 9.66], [3.32, 5.625, 0.597], [10.181, 6.382, 1.317], [8.988, 7.83, 8.479], [8.134, 2.318, 9.207], [1.833, 10.338, 5.02], [7.468, 4.821, 6.732]]}}, "run_times": ["melt and quench on the learned potential PET-MAD-S 1.6 (with VASP's single points, to correct its pressure), 6 runs (97 atoms): 3,259 to 3,653 s each on 4 vCPUs (Intel Xeon).", "r²SCAN+rVV10 relaxation in VASP, 6 runs (97 atoms): 296 to 1,214 s each on 16 vCPUs (AMD EPYC, Intel Xeon).", "r²SCAN response to a field in VASP, 4 runs (97 atoms): 1,213 to 2,815 s each on 16 vCPUs (AMD EPYC, Intel Xeon).", "r²SCAN+rVV10 force constants in VASP, 4 runs (97 atoms): 425 to 688 s each on 16 vCPUs (AMD EPYC).", "r²SCAN+rVV10 elastic constants in VASP, 5 runs (97 atoms): 738 to 1,542 s each on 16 vCPUs (AMD EPYC, Intel Xeon).", "HSE06 levels in VASP, 4 runs (97 atoms): 247 to 418 s each on 16 vCPUs (AMD EPYC, Intel Xeon).", "r²SCAN optical spectrum in VASP, 4 runs (97 atoms): 577 to 1,033 s each on 16 vCPUs (AMD EPYC, Intel Xeon).", "r²SCAN+rVV10 elastic constants in VASP, with no result: 1,366 s on 16 vCPUs (AMD EPYC)."]}